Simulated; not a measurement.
{"series": "Al through openings in monolayer 1H-WSe₂", "what_changes": "the opening", "about": "These values are gathered from the members' own records, and the series may have further members that aren't given here. A pair of members is compared in the methods that have both. The methods disagree on it if two put it in opposite orders, each by more than any stated margin, and it's otherwise too close to tell if one is within that margin. Signs are counted likewise. A percentage is null where the mean size is within the margin. Agreement between methods doesn't show that they're right.", "quantities": [{"quantity": "the barrier for one neutral atom to pass through, from where it lands on the upper face (0 where it falls into the opening; a low one can hide a deep trap, as it leaves out the energy to get away), in eV", "methods_and_checks": ["Plane-wave PAW DFT in our DFT code, on a neutral, free-standing sheet. r²SCAN+rVV10 (in TaS₂ and NbS₂, rev-vdW-DF2) relaxed the minima and paths, which the learned potential PET-MAD-S 1.6 proposed, and the other functionals are single points at its structures. The barriers are unchecked, as we found no measured one for a metal's passage through a known opening. Against related measurements, mostly on supported sheets or bulk crystals, r²SCAN+rVV10 missed two of our marks. Taking a top under the free atom's energy plus 0.3 eV as passable, it gave 4 of 5 reported outcomes (3 of them inferred with DFT's help), but not the only one that was blocked, Au at bilayer silica. For K on graphene it gave a binding 46% (0.46 eV) stronger, and a height just over 7% lower, than those on graphite, against marks of 25% and 7%. It met our marks on 6 bond lengths in graphene's holes (1.2% off on average; 4 are EXAFS fits of N-doped carbon powders) and on adatoms' sites and magnetism (5 of 6 right, but not Co's site). The search can miss a lower path or minimum. A second one, with other random starts and twice the effort, moved 5 of 58 random cases' barriers by over 0.1 eV: one down by 0.4 eV (53%), and four up by 8 to 14%. Another learned potential led DFT to a barrier over 0.1 eV lower in 2 of 27 (by 4 to 5%), and to such a deeper minimum in 1 of 28 (by 7% of its binding). Cells about twice as large moved 10 barriers by 0.05 eV on average (1.5% of their mean, but 45% of the smallest), and their binding energies by up to 7%, though the cases that depend most on the k-mesh weren't among them. In 4 cases VASP, on the same structures, differed by up to 0.02 eV in the barrier (at most 8%) and up to 0.13 eV in the binding energy (29% of that one)."], "members": [{"member": "O in place of one Se of the upper face", "r²SCAN+rVV10": 3.08, "HSE06+rVV10": 3.05, "rev-vdW-DF2": 3.34, "RPBE": 3.16}, {"member": "no defect", "r²SCAN+rVV10": 2.29, "HSE06+rVV10": 2.27, "rev-vdW-DF2": 2.56, "RPBE": 2.54}, {"member": "one Se vacancy in the upper face", "note": "In r²SCAN+rVV10 the cell's moment is 3 μB at the upper landing and 1 at the top, so the barrier assumes that the spin changes freely on the way.", "r²SCAN+rVV10": 3.26, "HSE06+rVV10": 3.43, "rev-vdW-DF2": 3.17, "RPBE": 3.24}, {"member": "one W vacancy", "note": "From above the atom relaxes as far as it does from below, so no barrier was found on the way in. What holds it back is the depth of its minimum. In r²SCAN+rVV10 the opening holds the atom 6.0 eV more tightly than the perfect sheet does, so getting away costs more than passing.", "r²SCAN+rVV10": 0.0}, {"member": "two Se vacancies, one in each face and as close as they can be", "note": "In r²SCAN+rVV10 the cell's moment is 3 μB at the upper landing and 1 at the top, so the barrier assumes that the spin changes freely on the way.", "r²SCAN+rVV10": 1.93, "HSE06+rVV10": 1.87, "rev-vdW-DF2": 1.84, "RPBE": 1.99}, {"member": "two neighbouring Se vacancies in the upper face", "r²SCAN+rVV10": 2.8, "HSE06+rVV10": 3.16, "rev-vdW-DF2": 2.76, "RPBE": 2.59}, {"member": "a vacancy of one W and three of its Se neighbours (cut from the upper face)", "note": "A trap lies on the path, out of which the atom has to climb about 0.6 eV in r²SCAN+rVV10, more than the barrier from above. On the way from below the atom meets a trap, out of which it has to climb about 1.7 eV in r²SCAN+rVV10, more than the barrier from that side. In r²SCAN+rVV10 the opening holds the atom 3.4 eV more tightly than the perfect sheet does, so getting away costs more than passing.", "r²SCAN+rVV10": 0.05, "HSE06+rVV10": 0.12, "rev-vdW-DF2": 0.1, "RPBE": 0.1}, {"member": "two neighbouring empty Se columns", "note": "From above the atom can stop at a height of 1.9 Å, but a way that never rises more than 0.1 eV above that leads on to a minimum that is 0.14 eV lower, in r²SCAN+rVV10 on the coarser k-mesh. So that minimum is taken as the landing. In r²SCAN+rVV10 the opening holds the atom 2.3 eV more tightly than the perfect sheet does, so getting away costs more than passing.", "r²SCAN+rVV10": 0.66, "HSE06+rVV10": 0.69, "rev-vdW-DF2": 0.67, "RPBE": 0.69}, {"member": "a vacancy of one W and all its six Se neighbours", "note": "From above the atom relaxes as far as it does from below, so no barrier was found on the way in. What holds it back is the depth of its minimum. In r²SCAN+rVV10 the opening holds the atom 5.4 eV more tightly than the perfect sheet does, so getting away costs more than passing. ", "r²SCAN+rVV10": 0.0}], "agreement": {"margin": 0.1, "all methods": {"on_each_member's_sign": {"agree": 6, "disagree": 0, "too_close_to_tell": 1}, "on_each_pair's_order": {"agree": 18, "disagree": 2, "too_close_to_tell": 1}}, "HSE06+rVV10 against r²SCAN+rVV10": {"on_each_member's_sign": {"agree": 6, "disagree": 0, "too_close_to_tell": 1}, "on_each_pair's_order": {"agree": 20, "disagree": 1}, "mean_difference": 0.0743, "mean_absolute_difference_as_percent_of_the_mean_size": 5.3, "mean_absolute_difference_in_changes_between_members_as_percent_of_their_mean_size": 11.4}, "rev-vdW-DF2 against r²SCAN+rVV10": {"on_each_member's_sign": {"agree": 6, "disagree": 0, "too_close_to_tell": 1}, "on_each_pair's_order": {"agree": 20, "disagree": 1}, "mean_difference": 0.0529, "mean_absolute_difference_as_percent_of_the_mean_size": 5.8, "mean_absolute_difference_in_changes_between_members_as_percent_of_their_mean_size": 12.2}, "RPBE against r²SCAN+rVV10": {"on_each_member's_sign": {"agree": 6, "disagree": 0, "too_close_to_tell": 1}, "on_each_pair's_order": {"agree": 19, "disagree": 0, "too_close_to_tell": 2}, "mean_difference": 0.0343, "mean_absolute_difference_as_percent_of_the_mean_size": 5.0, "mean_absolute_difference_in_changes_between_members_as_percent_of_their_mean_size": 10.5}}}, {"quantity": "the atom's binding energy in the deepest minimum that was found at the opening with the sheet's atoms in their places, from the free atom (positive where it binds), in eV", "methods_and_checks": ["Plane-wave PAW DFT in our DFT code, on a neutral, free-standing sheet. r²SCAN+rVV10 (in TaS₂ and NbS₂, rev-vdW-DF2) relaxed the minima and paths, which the learned potential PET-MAD-S 1.6 proposed, and the other functionals are single points at its structures. The barriers are unchecked, as we found no measured one for a metal's passage through a known opening. Against related measurements, mostly on supported sheets or bulk crystals, r²SCAN+rVV10 missed two of our marks. Taking a top under the free atom's energy plus 0.3 eV as passable, it gave 4 of 5 reported outcomes (3 of them inferred with DFT's help), but not the only one that was blocked, Au at bilayer silica. For K on graphene it gave a binding 46% (0.46 eV) stronger, and a height just over 7% lower, than those on graphite, against marks of 25% and 7%. It met our marks on 6 bond lengths in graphene's holes (1.2% off on average; 4 are EXAFS fits of N-doped carbon powders) and on adatoms' sites and magnetism (5 of 6 right, but not Co's site). The search can miss a lower path or minimum. A second one, with other random starts and twice the effort, moved 5 of 58 random cases' barriers by over 0.1 eV: one down by 0.4 eV (53%), and four up by 8 to 14%. Another learned potential led DFT to a barrier over 0.1 eV lower in 2 of 27 (by 4 to 5%), and to such a deeper minimum in 1 of 28 (by 7% of its binding). Cells about twice as large moved 10 barriers by 0.05 eV on average (1.5% of their mean, but 45% of the smallest), and their binding energies by up to 7%, though the cases that depend most on the k-mesh weren't among them. In 4 cases VASP, on the same structures, differed by up to 0.02 eV in the barrier (at most 8%) and up to 0.13 eV in the binding energy (29% of that one)."], "members": [{"member": "O in place of one Se of the upper face", "r²SCAN+rVV10": 1.8, "HSE06+rVV10": 1.9, "rev-vdW-DF2": 1.69, "RPBE": 1.0}, {"member": "no defect", "r²SCAN+rVV10": 0.95, "HSE06+rVV10": 1.04, "rev-vdW-DF2": 0.89, "RPBE": 0.38}, {"member": "one Se vacancy in the upper face", "r²SCAN+rVV10": 2.83, "HSE06+rVV10": 3.05, "rev-vdW-DF2": 2.41, "RPBE": 1.96}, {"member": "one W vacancy", "r²SCAN+rVV10": 6.91, "HSE06+rVV10": 7.45, "rev-vdW-DF2": 6.09, "RPBE": 5.74}, {"member": "two Se vacancies, one in each face and as close as they can be", "r²SCAN+rVV10": 2.29, "HSE06+rVV10": 2.49, "rev-vdW-DF2": 1.89, "RPBE": 1.47}, {"member": "two neighbouring Se vacancies in the upper face", "r²SCAN+rVV10": 2.91, "HSE06+rVV10": 3.19, "rev-vdW-DF2": 2.6, "RPBE": 2.03}, {"member": "a vacancy of one W and three of its Se neighbours (cut from the upper face)", "r²SCAN+rVV10": 4.34, "HSE06+rVV10": 4.46, "rev-vdW-DF2": 3.98, "RPBE": 3.69}, {"member": "two neighbouring empty Se columns", "r²SCAN+rVV10": 3.28, "HSE06+rVV10": 3.58, "rev-vdW-DF2": 2.82, "RPBE": 2.26}, {"member": "a vacancy of one W and all its six Se neighbours", "r²SCAN+rVV10": 6.33, "HSE06+rVV10": 6.36, "rev-vdW-DF2": 5.98, "RPBE": 5.72}], "agreement": {"margin": 0.1, "all methods": {"on_each_member's_sign": {"agree": 9, "disagree": 0}, "on_each_pair's_order": {"agree": 34, "disagree": 0, "too_close_to_tell": 2}}, "HSE06+rVV10 against r²SCAN+rVV10": {"on_each_member's_sign": {"agree": 9, "disagree": 0}, "on_each_pair's_order": {"agree": 35, "disagree": 0, "too_close_to_tell": 1}, "mean_difference": 0.209, "mean_absolute_difference_as_percent_of_the_mean_size": 5.9, "mean_absolute_difference_in_changes_between_members_as_percent_of_their_mean_size": 7.5}, "rev-vdW-DF2 against r²SCAN+rVV10": {"on_each_member's_sign": {"agree": 9, "disagree": 0}, "on_each_pair's_order": {"agree": 35, "disagree": 0, "too_close_to_tell": 1}, "mean_difference": -0.366, "mean_absolute_difference_as_percent_of_the_mean_size": 10.4, "mean_absolute_difference_in_changes_between_members_as_percent_of_their_mean_size": 10.4}, "RPBE against r²SCAN+rVV10": {"on_each_member's_sign": {"agree": 9, "disagree": 0}, "on_each_pair's_order": {"agree": 34, "disagree": 0, "too_close_to_tell": 2}, "mean_difference": -0.821, "mean_absolute_difference_as_percent_of_the_mean_size": 23.4, "mean_absolute_difference_in_changes_between_members_as_percent_of_their_mean_size": 9.9}}}]}